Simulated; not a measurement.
{"formula": "TlSb(CO3)2", "space_group": "C2/c", "property": "spin–orbit splittings at the band edges", "method": {"name": "r²SCAN with spin–orbit coupling", "program": "dft", "known_error": "In our tests on 11 semiconductors with no atom heavier than tellurium, r²SCAN's split-off energies were typically 5% under the measured ones (in Carrier and Wei, arXiv:cond-mat/0403409), while its gaps are usually too narrow, and its spin splittings have had only one test against measurement (Sakano et al., arXiv:1205.3005)."}, "notes": ["The bands, and so the gap, were made self-consistent with spin–orbit coupling, with no atom moved.", "The crystal has an inversion, which with time reversal keeps every level twofold, so no band's spins are split.", "Coordinates of k are in the reciprocal axes of the conventional cell.", "The remaining notes are on the crystal's structure and ground state.", "The gap in r²SCAN+rVV10 is typically 20 to 30% too narrow, by our tests.", "With spin–orbit coupling a gap in r²SCAN+rVV10 is usually too narrow, so it needn't be nearer the real one than the gap without."], "caution": "The crystal's structure or ground state is in some doubt; see the notes after the results.", "values": {"r²SCAN_gap_without_the_coupling_eV": 3.63, "r²SCAN_gap_with_the_coupling_eV": 3.43, "valence_top_at": "near k = (0.79, 0, −0.54)", "conduction_bottom_at": "zone-boundary point k = (1, 0, 0)", "valence_spin_splitting_meV": 0, "valence_spin_splitting_coefficient_α_eV_Å": 0, "conduction_spin_splitting_meV": 0, "conduction_spin_splitting_coefficient_α_eV_Å": 0}, "structure": {"cell": {"a": 10.645, "b": 8.009, "c": 7.811, "beta": 120.03}, "sites": [["Tl", "4e", 0, 0.0446, 0.25], ["Sb", "4e", 0, 0.5747, 0.25], ["C", "8f", 0.2119, 0.3831, 0.2958], ["O", "8f", 0.0774, 0.3853, 0.1375], ["O", "8f", 0.1857, 0.1927, 0.6987], ["O", "8f", 0.2182, 0.4722, 0.4394]], "relaxed_in": "r²SCAN+rVV10", "starting_structure": "a calculated one from the Alexandria database"}, "ground_state": {"method": "r²SCAN+rVV10", "program": "dft", "energy_above_hull_meV_per_atom": 37, "magnetic_order": "none"}, "notes_on_the_results": {"notes": ["Without the coupling, neither edge is a threefold level that lies clear of the other bands, so no split-off energy is given.", "The remaining notes are on the crystal's structure and ground state.", "The crystal's relaxation moved far from the starting structure.", "The crystal's strongest bonds, judged by their lengths, formed chains before its relaxation, and now form a three-dimensional network."]}, "run_times": {"this_property": ["r²SCAN single point (20 atoms, 36 k-points): 8 s on 4 vCPUs (Intel Xeon).", "r²SCAN single point (20 atoms, 144 k-points): 28 s on 16 vCPUs (AMD EPYC).", "r²SCAN single point with band energies (20 atoms, 36 k-points, bands at 80 k-points): 11 s on 16 vCPUs (Intel Xeon).", "r²SCAN single point with band energies, 2 runs (20 atoms, 36 k-points): 9 s (bands at 10 k-points) and 12 s (bands at 24 k-points) on 4 vCPUs (Intel Xeon).", "r²SCAN+SOC single point with band energies (20 atoms, 36 k-points, with a search for the band edges over many further k-points): 18 s on 16 vCPUs (Intel Xeon).", "Together these used 17 vCPU-minutes."]}}